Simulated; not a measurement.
{"formula": "V3Sn", "space_group": "Pm-3n", "property": "relaxed structure and ground state", "method": {"name": "PBE", "program": "dft", "in_general": "The crystal is relaxed with density functional theory in a plane-wave PAW code, using PBE, a GGA functional, with spin. DFT starts from a learned potential's guess (PET-MAD or PET-OMat) where that lies near the starting structure, and from the starting structure too where the guess goes far. A few collinear magnetic orders are tried wherever a moment survives, and the relaxation keeps the starting symmetry unless such an order lowers it. All this is at 0 K, for perfectly ordered crystals, without zero-point energy, spin–orbit coupling, a Hubbard U or long-range dispersion forces."}, "structure": {"cell": {"a": 4.962}, "sites": [["V", "6c", 0.25, 0, 0.5], ["Sn", "2a", 0, 0, 0]], "relaxed_in": "PBE", "starting_structure": "a measured one from the Crystallography Open Database", "before_relaxation": {"space_group": "Pm-3n", "cell": {"a": 4.97}, "sites": [["V", "6c", 0.25, 0, 0.5], ["Sn", "2a", 0, 0, 0]]}}, "values": {"volume_Å3_per_atom": 15.27, "density_g_per_cm3": 7.38, "formation_energy_eV_per_atom": -0.064, "band_gap_eV": 0.0, "magnetic_order": "none"}, "measured": ["Measured at an unlisted temperature: a = 4.970 Å (Kanematsu, Transactions of the Japan Institute of Metals, 1986; COD 1540204). The relaxed volume is 0.5% smaller."], "notes_on_the_results": {"notes": ["Relaxed V₃Sn: space group Pm-3n, 8 atoms in the primitive cell, 15.27 Å³ per atom, 7.38 g/cm³", "Neighbours: V has 10 V (2 at 2.48 and 8 at 3.04 Å) and 4 Sn at 2.77 Å. Sn has 12 V at 2.77 Å [icosahedron].", "Formation energy: −0.064 eV per atom, from bcc V (space group Im-3m) and grey Sn (space group Fd-3m).", "Magnetism: no moments. No lower state came from starting with parallel or opposed spins.", "Band gap (PBE): none, so it is a metal. The density of states at the Fermi level, averaged over about 0.1 eV, is 1.72 per eV per atom."]}, "run_times": {"this_calculation": ["PBE single point, 11 runs: from 4 s (8 atoms, 256 k-points, light settings) to 17 s (16 atoms, 128 k-points, spin-polarised, light settings) on 4 vCPUs (AMD EPYC), summing to 1.7 min.", "PBE relaxation (8 atoms, 500 k-points, 5 steps): 9 s on 4 vCPUs (AMD EPYC).", "PBE single point with band energies (8 atoms, 500 k-points, bands at 100 k-points): 22 s on 4 vCPUs (AMD EPYC).", "Together these used 9.0 vCPU-minutes."]}}